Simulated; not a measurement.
{"material": "amorphous HfMgO₃ on 4H-SiC", "family": "amorphous insulators on GaN and silicon carbide", "design": {"channel": "4H-SiC", "host": "Hf", "guest": "Mg", "share": 0.5, "nitrogen": 0}, "what": "one cell of amorphous HfMgO₃", "formula": "Hf22Mg22O66", "method": "Quenched from the melt with the learned potential PET-MAD, which also gave the vibrations, and relaxed with its cell in r²SCAN (our DFT code). The gap with vibrations is from one snapshot, so its difference from the gap at rest is noisy. A gap is at Γ. It passes over one filled level for every 20 anions, and up to as many empty ones that are spread over fewer than ten atoms. The optical permittivity is from r²SCAN in VASP.", "check_against_measurements": {"summary": "Barriers for holes were compared with 18 photoemission values from three groups, mostly of simple oxides on GaN. A change of insulator within one group's values was 0.63 eV off, against 1.03 eV for predicting no change, but among the metal oxides alone it was hardly better than predicting no change. Barriers for electrons failed the same check (1.6 eV off, no better than no change), and oxynitrides, the interface's own dipole and the other properties are unchecked.", "properties": {"barrier for holes": {"bar": "missed, with an error in a change of 0.63 eV, where 0.5 was allowed and predicting no change gives 1.03", "least_change_taken_as_resolved": "0.65 eV"}}, "failed": {"barrier for electrons": "an error in a change of 1.63 eV, against a bar of 0.50 and 1.60 for predicting no change"}}, "known_limit": "Against 12 measured cases on GaN and SiC, ten of this method's conduction edges were within about 0.8 eV, as often high as low. MgO's was about 3 eV too low, and that of an oxide of Al and Ti 1.5 eV too high. So a change in the barrier for electrons between insulators was no better than predicting none.", "caveats": ["By our own rule, a cell is partly crystallised if its cations' strongest Bragg peak is over half a perfect crystal's. Glassy ones have 0.15 to 0.4 of it, and some lie between.", "The hybrid's gaps of these glasses can miss those of real films by about 2 eV either way. Silica's is 9.9 eV against a measured 8.9 (Afanas'ev and Stesmans, 2000), and MgO's barriers on GaN are 2.3 eV for holes and 0.1 for electrons, against a measured 1.2 and 2.8 (Supardan and colleagues, 2019)."], "quench_ps": 15.3, "partly_crystallised": false, "density_g_cm3": 6.834, "optical_permittivity_zz": 3.669, "gap_ev": {"r2scan": 4.579, "hse06": 5.595, "dielectric_dependent_pbe0": 6.553, "dielectric_dependent_pbe0_with_vibrations": 6.306}, "cations": {"Hf": {"anions_around": 6.182, "median_bond_angstrom": 2.094}, "Mg": {"anions_around": 5.045, "median_bond_angstrom": 2.056}}, "largest_force_left_ev_angstrom": 0.031, "structure_from_learned_potential": {"lattice_angstrom": [[11.035, 0.0, 0.0], [0.0, 11.035, 0.0], [0.0, 0.0, 11.035]], "sites_fractional": [["Hf", 0.518, 0.9932, 0.9495], ["O", 0.3421, 0.087, 0.9763], ["O", 0.5826, 0.2883, 0.5632], ["Mg", 0.8368, 0.6251, 0.6778], ["O", 0.9605, 0.091, 0.9595], ["Mg", 0.9637, 0.2554, 0.0779], ["O", 0.7515, 0.737, 0.4435], ["O", 0.0437, 0.9706, 0.3661], ["Mg", 0.9878, 0.8523, 0.7938], ["O", 0.1377, 0.7237, 0.4329], ["O", 0.4193, 0.5305, 0.5607], ["O", 0.9197, 0.0336, 0.7274], ["O", 0.0406, 0.3204, 0.3943], ["Mg", 0.7213, 0.3762, 0.6358], ["O", 0.6542, 0.0075, 0.6067], ["Hf", 0.3314, 0.7735, 0.8487], ["Mg", 0.6575, 0.137, 0.4862], ["Mg", 0.5046, 0.4947, 0.9177], ["Mg", 0.7274, 0.0557, 0.7585], ["O", 0.8205, 0.3782, 0.4732], ["Mg", 0.7768, 0.5593, 0.4232], ["O", 0.7772, 0.2352, 0.7808], ["O", 0.3412, 0.3359, 0.7534], ["Mg", 0.1085, 0.7974, 0.0294], ["O", 0.8666, 0.1089, 0.4619], ["Hf", 0.1669, 0.0502, 0.9592], ["O", 0.9312, 0.8262, 0.9675], ["Hf", 0.2569, 0.3205, 0.9502], ["O", 0.1706, 0.9638, 0.1314], ["Mg", 0.019, 0.5312, 0.8795], ["O", 0.8418, 0.619, 0.252], ["O", 0.5391, 0.7544, 0.2985], ["Mg", 0.0924, 0.0938, 0.2299], ["Hf", 0.7645, 0.4113, 0.8964], ["Mg", 0.7433, 0.4942, 0.1639], ["O", 0.0765, 0.6072, 0.029], ["Hf", 0.9886, 0.4091, 0.5571], ["Hf", 0.168, 0.8435, 0.3045], ["O", 0.2711, 0.2881, 0.4891], ["O", 0.0333, 0.2502, 0.6438], ["O", 0.3933, 0.4052, 0.3242], ["O", 0.3822, 0.1271, 0.6262], ["Hf", 0.2309, 0.2295, 0.6572], ["O", 0.691, 0.9501, 0.3391], ["O", 0.497, 0.088, 0.4017], ["Mg", 0.338, 0.0859, 0.1543], ["Hf", 0.225, 0.5841, 0.1333], ["O", 0.3102, 0.9189, 0.3995], ["O", 0.5022, 0.7903, 0.5654], ["O", 0.6717, 0.0597, 0.0722], ["Hf", 0.2161, 0.3506, 0.3215], ["Hf", 0.5902, 0.078, 0.237], ["O", 0.5063, 0.8021, 0.953], ["Hf", 0.4648, 0.7474, 0.1289], ["O", 0.144, 0.5148, 0.2847], ["O", 0.0616, 0.7427, 0.1998], ["Hf", 0.8327, 0.9728, 0.026], ["O", 0.431, 0.3459, 0.9737], ["O", 0.6935, 0.2034, 0.3184], ["O", 0.9882, 0.6704, 0.7584], ["O", 0.5591, 0.1093, 0.8161], ["Mg", 0.4052, 0.7658, 0.4117], ["Hf", 0.5217, 0.4242, 0.4556], ["O", 0.4341, 0.6145, 0.8043], ["O", 0.3102, 0.7197, 0.2498], ["O", 0.1406, 0.2069, 0.0707], ["Mg", 0.0126, 0.6259, 0.3335], ["O", 0.191, 0.4648, 0.8778], ["Mg", 0.2921, 0.513, 0.7145], ["Hf", 0.9532, 0.2027, 0.8024], ["O", 0.2449, 0.7022, 0.7029], ["O", 0.8264, 0.5688, 0.9572], ["O", 0.8694, 0.3673, 0.1833], ["O", 0.6911, 0.6931, 0.7479], ["O", 0.7135, 0.9266, 0.8922], ["Hf", 0.0019, 0.0224, 0.5538], ["O", 0.658, 0.7099, 0.101], ["Hf", 0.0952, 0.6832, 0.6051], ["Hf", 0.5449, 0.6399, 0.6549], ["O", 0.1565, 0.1867, 0.8317], ["Hf", 0.863, 0.2671, 0.3301], ["O", 0.2442, 0.1598, 0.292], ["Hf", 0.7194, 0.7719, 0.2679], ["O", 0.6159, 0.4244, 0.7867], ["O", 0.4661, 0.9528, 0.1416], ["O", 0.9436, 0.5877, 0.5083], ["O", 0.6164, 0.4618, 0.2955], ["Mg", 0.9159, 0.677, 0.0849], ["O", 0.8698, 0.4494, 0.7109], ["O", 0.6537, 0.5302, 0.5501], ["Mg", 0.8676, 0.9965, 0.3161], ["O", 0.9238, 0.1307, 0.2075], ["O", 0.9414, 0.3438, 0.9255], ["O", 0.8448, 0.879, 0.1807], ["O", 0.1547, 0.8873, 0.8755], ["Mg", 0.5076, 0.2654, 0.7422], ["O", 0.2844, 0.7391, 0.0225], ["O", 0.2694, 0.3964, 0.1311], ["Hf", 0.3267, 0.0925, 0.4483], ["O", 0.4046, 0.9261, 0.8027], ["O", 0.4724, 0.2067, 0.1761], ["Hf", 0.4799, 0.3878, 0.1542], ["O", 0.6422, 0.4187, 0.0378], ["O", 0.1393, 0.4927, 0.6144], ["O", 0.1715, 0.0717, 0.5649], ["Mg", 0.6869, 0.7441, 0.9194], ["O", 0.4311, 0.5657, 0.0913], ["Mg", 0.6538, 0.8687, 0.5031], ["Mg", 0.4908, 0.9988, 0.6741], ["O", 0.0131, 0.852, 0.6099]]}, "structure_after_r2scan": {"lattice_angstrom": [[11.078, 0.19, 0.105], [0.19, 11.0, 0.116], [0.105, 0.116, 11.008]], "sites_fractional": [["Hf", 0.5299, 0.9807, 0.9522], ["O", 0.3343, 0.1036, 0.9714], ["O", 0.5867, 0.2849, 0.5523], ["Mg", 0.8385, 0.6344, 0.6643], ["O", 0.9581, 0.0953, 0.9618], ["Mg", 0.9581, 0.2592, 0.0747], ["O", 0.7512, 0.7345, 0.4508], ["O", 0.0439, 0.971, 0.366], ["Mg", 0.9925, 0.8531, 0.792], ["O", 0.1395, 0.722, 0.4327], ["O", 0.4163, 0.5264, 0.5643], ["O", 0.9184, 0.0336, 0.7311], ["O", 0.0384, 0.3175, 0.3856], ["Mg", 0.7174, 0.3707, 0.6323], ["O", 0.6531, 0.0036, 0.6109], ["Hf", 0.3312, 0.7763, 0.8454], ["Mg", 0.6584, 0.1313, 0.4838], ["Mg", 0.5049, 0.508, 0.926], ["Mg", 0.7294, 0.0573, 0.7571], ["O", 0.8228, 0.3789, 0.471], ["Mg", 0.7807, 0.5568, 0.4232], ["O", 0.7727, 0.2401, 0.7776], ["O", 0.3409, 0.3248, 0.7556], ["Mg", 0.1126, 0.8018, 0.0291], ["O", 0.8597, 0.109, 0.4617], ["Hf", 0.164, 0.0551, 0.959], ["O", 0.9388, 0.8295, 0.968], ["Hf", 0.2615, 0.316, 0.9511], ["O", 0.1707, 0.965, 0.13], ["Mg", 0.0239, 0.5364, 0.8823], ["O", 0.8458, 0.6199, 0.2553], ["O", 0.539, 0.7586, 0.3043], ["Mg", 0.0916, 0.0983, 0.2296], ["Hf", 0.7687, 0.4307, 0.8835], ["Mg", 0.7404, 0.5084, 0.1548], ["O", 0.0818, 0.6107, 0.0284], ["Hf", 0.9902, 0.4071, 0.5494], ["Hf", 0.1713, 0.8435, 0.3032], ["O", 0.264, 0.285, 0.4859], ["O", 0.0267, 0.2482, 0.6397], ["O", 0.3936, 0.3993, 0.3227], ["O", 0.3703, 0.1165, 0.6222], ["Hf", 0.2302, 0.2282, 0.657], ["O", 0.6925, 0.9501, 0.344], ["O", 0.4942, 0.0823, 0.402], ["Mg", 0.3394, 0.0872, 0.1487], ["Hf", 0.2291, 0.5849, 0.133], ["O", 0.3092, 0.9124, 0.3994], ["O", 0.5005, 0.7778, 0.5695], ["O", 0.673, 0.0556, 0.0739], ["Hf", 0.2173, 0.3465, 0.3169], ["Hf", 0.5892, 0.0788, 0.239], ["O", 0.5154, 0.7902, 0.9556], ["Hf", 0.4691, 0.7443, 0.1341], ["O", 0.1471, 0.5153, 0.2852], ["O", 0.0669, 0.7442, 0.2], ["Hf", 0.8356, 0.9731, 0.0272], ["O", 0.4389, 0.3487, 0.9653], ["O", 0.6903, 0.202, 0.3118], ["O", 0.9842, 0.6705, 0.7562], ["O", 0.5621, 0.1105, 0.8241], ["Mg", 0.4034, 0.7564, 0.4202], ["Hf", 0.5203, 0.4222, 0.4533], ["O", 0.4264, 0.6134, 0.8055], ["O", 0.3139, 0.7156, 0.2504], ["O", 0.1346, 0.2124, 0.0724], ["Mg", 0.0159, 0.6297, 0.3353], ["O", 0.1907, 0.4612, 0.877], ["Mg", 0.2918, 0.5081, 0.7168], ["Hf", 0.9487, 0.2044, 0.8005], ["O", 0.2387, 0.7048, 0.7058], ["O", 0.8286, 0.5804, 0.96], ["O", 0.8636, 0.3722, 0.1798], ["O", 0.6899, 0.6819, 0.7502], ["O", 0.7159, 0.9213, 0.8966], ["Hf", 0.9992, 0.0236, 0.5526], ["O", 0.6622, 0.7021, 0.1114], ["Hf", 0.097, 0.679, 0.6053], ["Hf", 0.546, 0.626, 0.6589], ["O", 0.1476, 0.1914, 0.83], ["Hf", 0.8572, 0.2694, 0.326], ["O", 0.2448, 0.1555, 0.2891], ["Hf", 0.7198, 0.7725, 0.2749], ["O", 0.6106, 0.4359, 0.7822], ["O", 0.466, 0.9501, 0.1349], ["O", 0.9456, 0.5883, 0.5054], ["O", 0.6125, 0.4583, 0.2856], ["Mg", 0.9228, 0.6819, 0.0898], ["O", 0.861, 0.4549, 0.7039], ["O", 0.6491, 0.5259, 0.5401], ["Mg", 0.868, 0.9958, 0.3168], ["O", 0.9213, 0.1312, 0.2071], ["O", 0.9352, 0.349, 0.9198], ["O", 0.8453, 0.8767, 0.1823], ["O", 0.1585, 0.8934, 0.8729], ["Mg", 0.5102, 0.2815, 0.802], ["O", 0.2869, 0.7405, 0.0201], ["O", 0.2743, 0.3953, 0.1272], ["Hf", 0.3219, 0.0846, 0.448], ["O", 0.4143, 0.926, 0.8095], ["O", 0.4713, 0.2051, 0.1706], ["Hf", 0.4867, 0.3869, 0.1554], ["O", 0.645, 0.4287, 0.0292], ["O", 0.1376, 0.4864, 0.6167], ["O", 0.1653, 0.0712, 0.5636], ["Mg", 0.6983, 0.7353, 0.9217], ["O", 0.4321, 0.5645, 0.0925], ["Mg", 0.6441, 0.8653, 0.5089], ["Mg", 0.4937, 0.0173, 0.686], ["O", 0.0104, 0.8512, 0.6068]]}, "run_times": ["r²SCAN and HSE06 on the channel's crystal in our DFT code (8 atoms): 8 s on 16 vCPUs (Intel Xeon).", "melt, quench and vibrations of the glass with PET-MAD, 6 runs (110 atoms): 1,648 to 2,528 s each on 4 vCPUs (AMD EPYC).", "r²SCAN relaxation of the glass in our DFT code, 6 runs (110 atoms): 123 to 495 s each on 16 vCPUs (AMD EPYC, Intel Xeon).", "levels of the glass in our DFT code, once with HSE06 and twice with dielectric-dependent PBE0, 6 runs (110 atoms): 381 to 506 s each on 16 vCPUs (AMD EPYC).", "melt and quench of the insulator on the channel with PET-MAD, 10 runs (285 atoms): 693 to 1,690 s each on 16 vCPUs (AMD EPYC, Intel Xeon).", "r²SCAN relaxation of the stack in our DFT code, 10 runs (381 atoms): 191 to 573 s each on 16 vCPUs (AMD EPYC, Intel Xeon)."]}